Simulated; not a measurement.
{"formula": "TiV4W5", "space_group": "P4/mmm", "property": "plasma frequency and Fermi velocity", "method": {"name": "r²SCAN", "program": "The DFT code and BoltzTraP2 26.3.1", "known_error": "In our tests on 28 metals, its plasma frequencies missed the measured ones by 13% in the median and were mostly too high, most of all in the magnets Fe and FeSn, at 1.7 and 2.6 times the measured."}, "notes": ["BoltzTraP2 interpolated the bands from 2240 irreducible k-points. The sums over the Fermi surface are at 300 K, without spin–orbit coupling. The plasma frequency is Drude's, unscreened. All electrons are taken to have one mean free path λ, which isn't calculated. Correlations that make electrons heavier are left out."], "structure": {"cell": {"a": 3.077, "c": 15.534}, "sites": [["Ti", "1a", 0, 0, 0], ["V", "2g", 0, 0, 0.2039], ["V", "2g", 0, 0, 0.4017], ["W", "1d", 0.5, 0.5, 0.5], ["W", "2h", 0.5, 0.5, 0.1081], ["W", "2h", 0.5, 0.5, 0.3033]], "relaxed_in": "r²SCAN", "starting_structure": "a calculated one from the Alexandria database"}, "values": {"plasma_frequency_eV": 6.46, "rms_fermi_velocity_1e5_m_per_s": 4.8, "resistivity_times_mean_free_path_1e-16_ohm_m2": 6.24, "lowest_plasma_frequency_eV": 4.89, "highest_plasma_frequency_eV": 7.12, "resistivity_times_mean_free_path_along_best_axis_1e-16_ohm_m2": 5.14, "resistivity_times_mean_free_path_along_worst_axis_1e-16_ohm_m2": 10.9}, "ground_state": {"method": "r²SCAN", "program": "dft", "energy_above_hull_meV_per_atom": 46, "magnetic_order": "none"}, "notes_on_the_results": {"notes": ["The plasma frequency is 7.12 eV in the ab plane and 4.89 along c, with a root mean square of 6.46. On their own k-mesh, these sums have 1.02 states per eV and atom at the Fermi level.", "The resistivity times λ is 5.14 × 10⁻¹⁶ Ω m² in the ab plane and 10.9 along c, with a harmonic mean of 6.24."]}, "run_times": {"this_property": ["r²SCAN single point with band energies (10 atoms, 324 k-points, bands at 63 k-points): 19 s on 4 vCPUs (AMD EPYC).", "r²SCAN single point with band energies, 9 runs (10 atoms, 324 k-points): from 9 s (bands at 144 k-points) to 23 s (bands at 1,120 k-points) on 16 vCPUs (AMD EPYC), summing to 2.5 min.", "BoltzTraP2, band interpolation and Boltzmann transport, 5 runs (10 atoms, 15 bands): from 6 s (344 irreducible k-points) to 43 s (2,240 irreducible k-points) on 4 vCPUs (AMD EPYC), summing to 77 s.", "Together these used 46 vCPU-minutes."]}}